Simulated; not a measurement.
{"formula": "Sr3LaNb3O12", "space_group": "R3", "property": "relaxed structure and formation energy", "method": {"name": "r²SCAN", "program": "dft", "known_error": "On oxides and halides in our tests, it missed measured formation enthalpies by 0.07 eV per atom and volumes by 1% on average. Its competing phases and elements may have used one too. Put on one zero, their energies agreed within 0.13 meV per atom in nine of ten, but about one magnetic run in fifty ended in another state."}, "notes": ["A learned potential took the relaxation's first steps, and DFT finished it. No distortion of lower symmetry was looked for, except any that an order of spins or orbitals brings, so the crystal may be unstable against one.", "The hull is built from a list of measured and predicted phases of these elements, in the same method. Most of those were relaxed by a learned potential and then loosely by DFT, which in a few left the potential's cell as it was.", "In our tests the cohesive energies of 22 transition metals missed by 0.4 eV per atom on average, and a compound carries its elements' errors in proportion.", "A label such as Sr1 counts that element's sites, in the structure's order.", "Our list of phases has no other structure of this formula, so none was compared.", "The relaxed crystal is itself among the listed phases, one from the Materials Project.", "In a wide-gap oxide of Ti, V, Nb, Ta, Mo or W, the gap in r²SCAN is typically 0 to 15% below the measured edge of absorption, by our tests."], "structure": {"cell": {"a": 5.673, "c": 27.304}, "sites": [["Sr", "3a", 0, 0, 0], ["Sr", "3a", 0, 0, 0.145], ["Sr", "3a", 0, 0, 0.4266], ["La", "3a", 0, 0, 0.5721], ["Nb", "3a", 0, 0, 0.287], ["Nb", "3a", 0, 0, 0.7101], ["Nb", "3a", 0, 0, 0.8619], ["O", "9b", 0.0002, 0.4361, 0.5783], ["O", "9b", 0.0019, 0.4358, 0.4064], ["O", "9b", 0.0042, 0.5666, 0.1663], ["O", "9b", 0.1161, 0.7796, 0.3236]], "relaxed_in": "r²SCAN", "before_relaxation": {"source": "a calculated one from the Materials Project", "space_group": "R3", "cell": {"a": 5.732, "c": 27.689}, "sites": [["Sr", "3a", 0, 0, 0], ["Sr", "3a", 0, 0, 0.1444], ["Sr", "3a", 0, 0, 0.4261], ["La", "3a", 0, 0, 0.5707], ["Nb", "3a", 0, 0, 0.2867], ["Nb", "3a", 0, 0, 0.7099], ["Nb", "3a", 0, 0, 0.8619], ["O", "9b", 0.0001, 0.4305, 0.5779], ["O", "9b", 0.0013, 0.4345, 0.4066], ["O", "9b", 0.0062, 0.5677, 0.1662], ["O", "9b", 0.1157, 0.7792, 0.3236]]}}, "values": {"formation_energy_eV_per_atom": -3.278, "energy_above_hull_meV_per_atom": 5, "cohesive_energy_eV_per_atom": 6.58, "band_gap_eV": 3.72, "gap_is_direct": false, "least_direct_gap_eV": 3.84, "density_g_per_cm3": 5.71, "volume_Å3_per_atom": 13.35, "magnetic_order": "none", "dimensions_of_bonding": 3, "is_polar": true, "nearest_neighbours_Å": {"Nb–O": 1.86, "La–O": 2.48, "Sr–O": 2.53}, "neighbours": {"Sr1": "12 O (6 at 2.55 to 2.61 and 6 at 2.94 to 3.14 Å) [distorted SrO₁₂ cuboctahedron]", "Sr2 and Sr3": "12 O (6 at 2.53 to 2.59 and 6 at 3.20 to 3.28 Å) [distorted SrO₁₂ anticuboctahedron]", "La": "9 O (3 at 2.48, 3 at 2.58 and 3 at 2.84 Å) [3 more O at 3.20 Å]", "Nb1": "6 O (3 at 1.95 and 3 at 2.03 Å) [NbO₆ octahedron, angles 85 to 96°]", "Nb2 and Nb3": "6 O (3 at 1.86 to 1.87 and 3 at 2.16 to 2.20 Å) [NbO₆ octahedron, uneven bonds, angles 81 to 103°]", "O1": "2 Nb at 2.03 and 2.16 Å (159° apart), 1 La at 2.48 Å and 2 Sr at 2.94 and 3.20 Å", "O2": "1 Nb at 1.86 Å and 3 Sr (1 at 2.53, 1 at 2.59 and 1 at 2.61 Å)", "O3": "1 Nb at 1.87 Å, 2 Sr at 2.54 and 2.59 Å and 1 La at 2.58 Å", "O4": "2 Nb at 1.95 and 2.20 Å (160° apart), 3 Sr (1 at 2.55, 1 at 3.14 and 1 at 3.28 Å) and 1 La at 2.84 Å"}, "shortest_distances_of_other_pairs_Å": {"Sr–Nb": 3.48, "La–Nb": 3.48, "Sr–Sr": 3.57, "Sr–La": 3.97}, "lowest_mixture_of_other_formulas": [{"formula": "Sr5Nb4O15", "space_group": "P-3c1", "share_of_atoms": 0.758, "formation_energy_eV_per_atom": -3.215, "structure_is_from": "the Materials Project"}, {"formula": "LaNbO4", "space_group": "C2/c", "share_of_atoms": 0.126, "formation_energy_eV_per_atom": -3.424, "structure_is_from": "the Materials Project"}, {"formula": "La3NbO7", "space_group": "Pnma", "share_of_atoms": 0.116, "formation_energy_eV_per_atom": -3.578, "structure_is_from": "the Materials Project"}], "energy_above_that_mixture_meV_per_atom": 5}, "notes_on_the_results": {"notes": ["Through its 12 O, Sr1 shares faces with 4 Sr, 3 La and 7 Nb, and corners with 9 Sr. Through its 12 O, Sr2 shares faces with 4 Sr, 3 La and 4 Nb, and corners with 9 Sr and 3 Nb. Through its 12 O, Sr3 shares faces with 6 Sr, 1 La and 4 Nb, and corners with 6 Sr, 3 La and 3 Nb. Through its 9 O, La shares faces with 7 Sr and 1 Nb, edges with 6 Nb, and corners with 3 Sr. Through its 6 O, Nb1 shares faces with 5 Sr, edges with 3 La, and corners with 6 Nb (Nb–O–Nb 159 to 160°). Through its 6 O, Nb2 shares faces with 6 Sr and 1 La, and corners with 3 Sr and 3 Nb (Nb–O–Nb 160°). Through its 6 O, Nb3 shares faces with 4 Sr, edges with 3 La, and corners with 3 Sr and 3 Nb (Nb–O–Nb 159°).", "The formation energy is relative to fcc Sr (ferromagnetic in r²SCAN, unlike the real metal; the moments lower that metal by about 8 meV per Sr atom), double hcp La, bcc Nb and O₂ molecules.", "No moments survive from a start with parallel spins.", "The band gap is indirect, from the zone-boundary point k = (0.5, 0, 0.5) to Γ. The least direct gap lies at the zone-boundary point k = (0.5, 0, 0.5). Here k is in the reciprocal axes of the conventional cell."]}, "run_times": {"relaxation_and_ground_state": ["The learned potential PET-MAD, first guess at the structure, which DFT may not use (19 atoms): 12 s on 4 vCPUs (Intel Xeon).", "r²SCAN single point, 2 runs (19 atoms): 9 s (32 k-points, spin-polarised) and 17 s (196 k-points) on 4 vCPUs (AMD EPYC 9R45).", "r²SCAN relaxation (19 atoms, 32 k-points, 7 steps): 15 s on 4 vCPUs (Intel Xeon 6975P-C).", "r²SCAN single point with band energies (19 atoms, 32 k-points, bands at 63 k-points): 11 s on 16 vCPUs (AMD EPYC).", "r²SCAN single point with band energies (19 atoms, 32 k-points, bands at 37 k-points): 33 s on 4 vCPUs (AMD EPYC).", "Together these used 8.7 vCPU-minutes."]}}